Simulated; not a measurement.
{"title": "HF replacing H on (*Si)₃SiH, on Si(111), with one H on each top Si atom", "sort": "exchange of an end group", "process": "chemical etching, by neutral molecules or atoms in a vacuum, with no ions, light or solvent", "equation": "(*Si)₃SiH + HF(g) → (*Si)₃SiF + H₂(g)", "notation": "A star marks an atom that is bound to the rest of the solid, a dot a dangling bond, and (g) one molecule or atom in the gas.", "surface": "Si(111), with one H on each top Si atom.", "molecules": ["HF, hydrogen fluoride"], "series": [{"series": "A molecule breaks one of a surface atom's bonds (the proton's relay: none; the surface: Si(111), with one H on each top Si atom; the site: 1; the bond: to H; the atom's end groups: H; the atom's bonds to the solid: 3)", "what_changes": "the etchant", "here": "HF"}, {"series": "A molecule breaks one of a surface atom's bonds (the etchant: HF; the surface: Si(111), with one H on each top Si atom; the site: 1; the bond: to H; the atom's end groups: H; the atom's bonds to the solid: 3)", "what_changes": "the proton's relay", "here": "none"}, {"series": "A molecule breaks one of a surface atom's bonds (the etchant: HF; the proton's relay: none; the atom's end groups: H; the atom's bonds to the solid: 3; the kind of bond: an end group's)", "what_changes": "the surface and its site", "here": "Si(111), with one H on each top Si atom; site 1; (*Si)₃SiH; bond to H"}], "method": {"slab": "The slab was cut from the bulk crystal, with 3 bilayers and an H-capped back. The lowest bilayer and its H are held. For this record DFT relaxed all but the 27 held atoms of the slab's 72 (Si₅₄H₁₈), in a periodic cell of 11.53 by 11.53 Å at 120° (1.15 nm²) that is 25 Å high.", "dft": "Plane-wave PAW DFT, with a cutoff of 570 eV (around which the plane waves fade out), a 2×2 mesh of k-points shifted from Γ by 0.5 and 0.5 of a step, Gaussian smearing of 0.01 eV and a dipole correction. Each gas is one molecule in a box, at the same cutoff. Structures were converged on r²SCAN+rVV10's own forces, to 0.03 eV/Å unless a doubt says otherwise, by our optimiser, in which a learned potential only chooses the next point. Each energy is then a single point with a search for lower electronic states, magnetic ones included. The values in HSE06-D3(BJ), rev-vdW-DF2, RPBE and ωB97M-V are such single points on r²SCAN+rVV10's structures, and not those methods' own minima or saddles. RPBE has no dispersion term, so can put a state that dispersion binds, as it does a large adsorbed molecule, far too high.", "search": "Paths were searched with the potential PET-MAD (PET-MAD-S 1.6, learned from r²SCAN without spin), with D3(BJ) added. From 1 choice of reacting atoms it relaxed 109 poses with the bonds half made, tried to climb from 15 of them to saddles, and drove the bonds from 10 other starts, and found 25 paths, repeats included. 3 of the lowest paths were then tried in DFT. The record gives one that runs downhill from the gas if there is one, and otherwise the lowest, preferring those without side reactions. Each saddle has a negative curvature in DFT, and was followed down on both sides. A lower path, or another reaction altogether, may exist. Any barrier between the gas and the path's start wasn't searched for in DFT. Beside those counts, a second search from 40 new starts, with another learned potential, offered DFT one further path. The lowest product was also sought by a second search, from new starts.", "clusters": "A value “on a cluster” is the slab's in ωB97M-V, plus the named method's less ωB97M-V's on H11FSi4, which is cut from each structure around the reacting atoms, with H on its 9 cut bonds. A gas is its own cluster. Those runs are the DFT code's, all-electron and scalar-relativistic, with the functionals in x2c-TZVPPall with added diffuse functions, and with no counterpoise correction. CCSD(T) is on restricted Hartree–Fock orbitals, with a frozen core and frozen natural orbitals, in x2c-TZVPPall, and MP2 adds the step to x2c-QZVPPall with diffuse functions, without extrapolating. Whatever the cluster leaves out, such as most of a molecule's binding by dispersion, stays the hybrid's. As a test of the cut, the change from r²SCAN+rVV10 to ωB97M-V in the barrier differs by 0.01 eV between cluster and slab, or 1% of that value.", "zero_point_terms": "They are harmonic, from the vibrations of 7 atoms at and around the reacting bonds, with all the others held.", "warnings": "The optimiser's points go through the program's interface for dynamics, which can warn of a trajectory's energy whenever the search jumps to an unrelated structure. A real change of electronic state at a given structure shows against its single point, and is then listed as a doubt."}, "known_errors": ["Where 17 saddles from the same search were set against experiments, mostly for small molecules on silicon and metals, r²SCAN+rVV10's energy from the gas was off by 0.38 eV on average (70% of their mean size), and too low in 16. Against seven measured activation energies of eliminations from silanes, halodisilanes and germanes in the gas, r²SCAN+rVV10 with zero-point terms was off by 0.18 eV on average (8%), and missed our mark on the changes between like reactions (0.28 eV off, or about 100% of their mean size). On those molecules ωB97M-V (7%) and CCSD(T) (5%) met our marks. The highest step of one atom's removal didn't predict the measured activation energies of eight whole etches of Si and SiO₂, and missed our mark. Three of those, all by halogens or their atoms, had a stage for which no path to a stable product was found, and the other five were off by 0.8 eV on average (about 80%).", "In a random 44 steps with a whole barrier, a harder search from another seed moved that by a mean 0.04 eV (3%), and lowered no highest saddle by over 0.05 eV, but in two it found only a barrier 0.3 or 0.5 eV (5 or 48%) higher. Of eight with a partial or stray path, it lowered one by 1.05 eV (75% of those barriers' mean). Of 11 with no barrier, it gave a saddle in one. ", "Energies are electronic ones, extrapolated to no smearing, with no zero-point, thermal or entropy terms and no spin–orbit coupling. They hold for this slab and coverage, and the slab's size wasn't varied for this case."], "reacting_bonds": {"mechanism_searched": "The reacting Si atom gains F, and the H atom from which it parts gains H.", "site_and_mechanism": "directly", "bonds_to_form": ["Si46–F73", "H64–H74"], "bonds_to_break": ["F73–H74", "Si46–H64"]}, "outcome": "One saddle was found on the path.", "values": [{"quantity": "barrier", "definition": "The energy of the saddle less that of the path's start.", "eV": {"r²SCAN+rVV10": 1.33, "CCSD(T) on a cluster": 1.65, "HSE06-D3(BJ)": 1.49, "rev-vdW-DF2": 1.26, "RPBE": 1.44, "ωB97M-V": 1.5}, "agreement": "The slab's 4 methods with dispersion span 0.24 eV, or 18% of r²SCAN+rVV10's value.", "zero_point_term_to_add_eV": {"r²SCAN+rVV10": -0.09}}, {"quantity": "saddle's energy from the gas", "definition": "The energy of the saddle less that of the reactants apart. It's negative where the saddle lies below the gas's level.", "eV": {"r²SCAN+rVV10": 1.19, "CCSD(T) on a cluster": 1.55, "HSE06-D3(BJ)": 1.36, "rev-vdW-DF2": 1.13, "RPBE": 1.46, "ωB97M-V": 1.38}, "agreement": "The slab's 4 methods with dispersion agree on the sign, and span 0.25 eV, or 21% of r²SCAN+rVV10's value. RPBE, without dispersion, has the same sign as r²SCAN+rVV10.", "zero_point_term_to_add_eV": {"r²SCAN+rVV10": -0.05}}, {"quantity": "reverse barrier", "definition": "The energy of the saddle less that of the path's end.", "eV": {"r²SCAN+rVV10": 2.24, "CCSD(T) on a cluster": 2.5, "HSE06-D3(BJ)": 2.26, "rev-vdW-DF2": 2.17, "RPBE": 2.31, "ωB97M-V": 2.37}, "agreement": "The slab's 4 methods with dispersion span 0.20 eV, or 9% of r²SCAN+rVV10's value.", "zero_point_term_to_add_eV": {"r²SCAN+rVV10": 0.02}}, {"quantity": "adsorption energy", "definition": "The energy of the path's start less that of the reactants apart. It's negative where the gas binds, before it reacts. Only places near the reacting sites were searched.", "eV": {"r²SCAN+rVV10": -0.14, "CCSD(T) on a cluster": -0.1, "HSE06-D3(BJ)": -0.13, "rev-vdW-DF2": -0.13, "RPBE": 0.03, "ωB97M-V": -0.11}, "agreement": "The slab's 4 methods with dispersion agree on the sign, and span 0.03 eV, or 21% of r²SCAN+rVV10's value.", "zero_point_term_to_add_eV": {"r²SCAN+rVV10": 0.04}}, {"quantity": "reaction energy", "definition": "The energy of the products apart less that of the reactants apart. It's negative where the step releases energy. The surface after was relaxed from this path's end, and may not be in its lowest form.", "eV": {"r²SCAN+rVV10": -1.02, "CCSD(T) on a cluster": -0.91, "HSE06-D3(BJ)": -0.84, "rev-vdW-DF2": -0.98, "RPBE": -0.85, "ωB97M-V": -0.94}, "agreement": "The slab's 4 methods with dispersion agree on the sign, and span 0.18 eV, or 18% of r²SCAN+rVV10's value. RPBE, without dispersion, has the same sign as r²SCAN+rVV10.", "zero_point_term_to_add_eV": {"r²SCAN+rVV10": -0.12}}, {"quantity": "reaction energy before anything leaves", "definition": "The energy of the path's end less that of the reactants apart.", "eV": {"r²SCAN+rVV10": -1.06, "CCSD(T) on a cluster": -0.96, "HSE06-D3(BJ)": -0.9, "rev-vdW-DF2": -1.03, "RPBE": -0.85, "ωB97M-V": -0.98}, "agreement": "The slab's 4 methods with dispersion agree on the sign, and span 0.16 eV, or 15% of r²SCAN+rVV10's value. RPBE, without dispersion, has the same sign as r²SCAN+rVV10.", "zero_point_term_to_add_eV": {"r²SCAN+rVV10": -0.07}}, {"quantity": "desorption energy of what leaves", "definition": "The energy of the products apart less that of the path's end. It includes the surface's relaxation afterwards, and no barrier to it was searched for.", "eV": {"r²SCAN+rVV10": 0.03, "CCSD(T) on a cluster": 0.05, "HSE06-D3(BJ)": 0.06, "rev-vdW-DF2": 0.05, "RPBE": 0.0, "ωB97M-V": 0.05}, "agreement": "The slab's 4 methods with dispersion agree on the sign, and span 0.03 eV.", "zero_point_term_to_add_eV": {"r²SCAN+rVV10": -0.05}}], "rate_constants": {"about": "log₁₀ of rates in s⁻¹ over one saddle at one site, by harmonic transition-state theory. Each takes its method's energies, and r²SCAN+rVV10's quantum vibrations of the atoms that the zero-point terms cover, with those under 50 cm⁻¹ raised to that. The spread is that of the methods with dispersion. It isn't the whole error, since tunnelling, other paths, anharmonic motion and the other atoms' entropy are left out. None is given where a barrier is too low for the theory, or from a molecule that the method binds by under 3kT. They haven't been checked against measurements, and aren't rates of growth or etching.", "tables": [{"of": "From the gas over the saddle. It's for a free site and an ideal gas at 1 Torr, and holds while adsorbed molecules mostly desorb again. None is given where they would mostly fill the site.", "rates": [{"celsius": 25, "log10_per_second": {"r²SCAN+rVV10": -15.8, "CCSD(T) on a cluster": -21.8, "HSE06-D3(BJ)": -18.7, "rev-vdW-DF2": -14.9, "RPBE": -20.5, "ωB97M-V": -19.1}, "spread_in_decades": 6.9}, {"celsius": 250, "log10_per_second": {"r²SCAN+rVV10": -7.5, "CCSD(T) on a cluster": -11.0, "HSE06-D3(BJ)": -9.2, "rev-vdW-DF2": -7.0, "RPBE": -10.2, "ωB97M-V": -9.4}, "spread_in_decades": 4.0}, {"celsius": 600, "log10_per_second": {"r²SCAN+rVV10": -3.1, "CCSD(T) on a cluster": -5.1, "HSE06-D3(BJ)": -4.1, "rev-vdW-DF2": -2.8, "RPBE": -4.7, "ωB97M-V": -4.2}, "spread_in_decades": 2.3}]}, {"of": "From the path's start over the saddle. The molecule can desorb instead, so this doesn't rank gases by how readily they react.", "rates": [{"celsius": 25, "log10_per_second": {"r²SCAN+rVV10": -9.0, "CCSD(T) on a cluster": null, "HSE06-D3(BJ)": -11.8, "rev-vdW-DF2": -7.9, "RPBE": null, "ωB97M-V": null}}]}]}, "notes": ["A separate search over sites and conformers found no product of this equation alone that lies more than 0.05 eV below this path's."], "states": {"about": "All of these are r²SCAN+rVV10's, unless a key names another method. An atom's number is its place in the cell, and a bonded neighbour is any atom within about 1.3 times the sum of the covalent radii, which at a saddle can be a mere contact. Energies count from the surface before the step, with any arriving gas far away. An imaginary wavenumber is from DFT's curvature along a direction that the optimiser's model gave, so its size is a lower limit. Stiff vibrations are the harmonic ones above 1300 cm⁻¹, of the atoms around the reacting bonds alone. Bader's charges are left out where their basins were doubtful, and on a slab with covalent bonds between like atoms, where their signs can mislead. Löwdin's are on another scale, and are too positive by the electrons that their orbitals miss, as their mean shows. A slab's gap and edges are those of the whole thin slab at its k-points, surface states and underside included, so they aren't the material's own. Those points omit Γ, so they can overstate even the slab's gap, and serve only to compare states. Where a molecule has no bound empty level, its LUMO is a state of its box. The dipole is the whole cell's, and is positive where its positive end is on top.", "in_order": [{"state": "the surface before the step", "is": "a minimum", "lengths_Å": {"Si46–H64": 1.49}, "stiff_vibrations_per_cm": [2150], "bonded_neighbours_Å": {"Si46": "H64 1.49, Si45 2.34, Si37 2.35, Si43 2.35", "H64": "Si46 1.49"}, "loewdin_charges_e": {"Si46": 0.15, "H64": -0.05, "mean of all atoms": 0.04}, "gap_eV": {"r²SCAN+rVV10": 1.42, "HSE06-D3(BJ)": 1.85}, "band_edges_from_the_vacuum_eV": {"r²SCAN+rVV10": {"highest_filled": -5.04, "lowest_empty": -3.62}, "HSE06-D3(BJ)": {"highest_filled": -5.27, "lowest_empty": -3.43}}, "dipole_e_Å": 0.0}, {"state": "the arriving gas", "is": "a molecule of HF", "lengths_Å": {"F73–H74": 0.92}, "stiff_vibrations_per_cm": [4095], "bonded_neighbours_Å": {"F73": "H74 0.92", "H74": "F73 0.92"}, "loewdin_charges_e": {"F73": -0.46, "H74": 0.53, "mean of all atoms": 0.04}, "homo_lumo_gap_eV": {"r²SCAN+rVV10": 9.73, "HSE06-D3(BJ)": 10.74}}, {"state": "the path's start", "is": "a minimum", "energy_eV": -0.14, "lengths_Å": {"Si46–F73": 3.57, "H64–H74": 1.63, "F73–H74": 0.93, "Si46–H64": 1.51}, "stiff_vibrations_per_cm": [2062, 3820], "bonded_neighbours_Å": {"Si46": "H64 1.51, Si43 2.34, Si37 2.35, Si45 2.35", "H64": "Si46 1.51", "F73": "H74 0.93", "H74": "F73 0.93"}, "loewdin_charges_e": {"Si46": 0.16, "H64": -0.1, "F73": -0.46, "H74": 0.49, "mean of all atoms": 0.04}, "gap_eV": {"r²SCAN+rVV10": 1.42, "HSE06-D3(BJ)": 1.85}, "dipole_e_Å": -0.2}, {"state": "the saddle", "is": "a saddle", "energy_eV": 1.19, "lengths_Å": {"Si46–F73": 2.05, "H64–H74": 0.95, "F73–H74": 1.24, "Si46–H64": 1.73}, "angles_deg": {"H74–F73–Si46": 63, "H64–Si46–F73": 67, "F73–H74–H64": 149, "Si46–H64–H74": 81}, "imaginary_wavenumber_per_cm": 1005, "stiff_vibrations_per_cm": [1637, 2099], "bonded_neighbours_Å": {"Si46": "H64 1.73, H74 1.84, F73 2.05, Si37 2.34, Si45 2.35, Si43 2.38", "H64": "H74 0.95, Si46 1.73", "F73": "H74 1.24, Si46 2.05", "H74": "H64 0.95, F73 1.24, Si46 1.84"}, "loewdin_charges_e": {"Si46": 0.47, "H64": -0.07, "F73": -0.51, "H74": 0.32, "mean of all atoms": 0.04}, "gap_eV": {"r²SCAN+rVV10": 1.42, "HSE06-D3(BJ)": 1.84}, "dipole_e_Å": -0.03}, {"state": "the path's end", "is": "a minimum", "energy_eV": -1.06, "lengths_Å": {"Si46–F73": 1.62, "H64–H74": 0.74, "F73–H74": 2.6, "Si46–H64": 4.57}, "stiff_vibrations_per_cm": [4407], "bonded_neighbours_Å": {"Si46": "F73 1.62, Si45 2.35, Si37 2.35, Si43 2.35", "H64": "H74 0.74", "F73": "Si46 1.62", "H74": "H64 0.74"}, "loewdin_charges_e": {"Si46": 0.7, "H64": 0.03, "F73": -0.48, "H74": 0.04, "mean of all atoms": 0.04}, "gap_eV": {"r²SCAN+rVV10": 1.41, "HSE06-D3(BJ)": 1.84}, "dipole_e_Å": -0.13}, {"state": "the surface after the step", "is": "a minimum", "lengths_Å": {"Si46–F73": 1.62}, "bonded_neighbours_Å": {"Si46": "F73 1.62, Si37 2.35, Si45 2.35, Si43 2.35", "F73": "Si46 1.62"}, "loewdin_charges_e": {"Si46": 0.7, "F73": -0.48, "mean of all atoms": 0.04}, "gap_eV": {"r²SCAN+rVV10": 1.41, "HSE06-D3(BJ)": 1.84}, "band_edges_from_the_vacuum_eV": {"r²SCAN+rVV10": {"highest_filled": -5.24, "lowest_empty": -3.83}, "HSE06-D3(BJ)": {"highest_filled": -5.48, "lowest_empty": -3.65}}, "dipole_e_Å": -0.13}, {"state": "the leaving gas", "is": "a molecule of H₂", "lengths_Å": {"H64–H74": 0.74}, "stiff_vibrations_per_cm": [4432], "bonded_neighbours_Å": {"H64": "H74 0.74", "H74": "H64 0.74"}, "loewdin_charges_e": {"H64": 0.04, "H74": 0.04, "mean of all atoms": 0.04}, "homo_lumo_gap_eV": {"r²SCAN+rVV10": 10.91, "HSE06-D3(BJ)": 11.49}}]}, "structures": {"about": "Positions in Å of the reacting groups and the atoms that hold them, with the vacuum along +z. The minima and saddles are r²SCAN+rVV10's. The slab is periodic in its plane, so two bonded atoms may be printed a cell apart.", "the path's start": "Si37 5.78 5.55 13.78; Si43 1.91 5.56 13.75; Si45 3.85 2.21 13.78; Si46 3.83 4.44 14.49; H64 3.77 4.48 15.99; F73 5.61 3.41 17.41; H74 4.92 3.81 16.94", "the saddle": "Si37 5.80 5.57 13.78; Si43 1.96 5.52 13.74; Si45 3.85 2.19 13.79; Si46 3.91 4.42 14.55; H64 3.28 5.01 16.05; F73 4.95 3.73 16.18; H74 4.00 4.49 16.39", "the path's end": "Si37 5.77 5.55 13.77; Si43 1.92 5.55 13.77; Si45 3.85 2.21 13.76; Si46 3.85 4.44 14.50; H64 3.81 6.92 18.34; F73 3.85 4.43 16.12; H74 3.86 6.31 17.92"}, "run_times": ["search for the step's paths with the learned potential PET-MAD and D3(BJ) (74 atoms): 418 s on 16 vCPUs (Intel Xeon).", "starts for a second search with the learned potential PET-MAD and D3(BJ) (74 atoms): 175 s on 8 vCPUs (AMD EPYC).", "searches for saddles and their ends with a learned potential, and not DFT (74 atoms): 24 s on one shared H100.", "single points on a second search's paths with the learned potential PET-MAD and D3(BJ) (74 atoms): 41 s on 4 vCPUs (AMD EPYC).", "r²SCAN+rVV10 relaxation, with the learned potential PET-MAD choosing the steps, 7 runs (72 to 74 atoms): 25 to 49 s each on 16 vCPUs (AMD EPYC).", "r²SCAN+rVV10 single point, with a search for lower electronic states, 10 runs (72 to 74 atoms): 42 to 64 s each on 16 vCPUs (AMD EPYC).", "r²SCAN+rVV10 relaxation of a molecule in the DFT code, with the learned potential PET-MAD choosing the steps, 2 runs (2 atoms): 11 to 19 s each on 8 vCPUs (AMD EPYC).", "r²SCAN+rVV10 single point of a molecule in the DFT code, with a search for lower electronic states, 2 runs (2 atoms): 17 to 20 s each on 8 vCPUs (AMD EPYC).", "r²SCAN+rVV10 search for saddles and their ends in the DFT code, with the learned potential PET-MAD choosing the steps (74 atoms): 387 s on 16 vCPUs (AMD EPYC).", "search for the lowest product with the learned potential PET-MAD and D3(BJ) (74 atoms): 58 s on 16 vCPUs (Intel Xeon).", "first guesses at the step's saddles with the learned potential PET-MAD and D3(BJ) (74 atoms): 137 s on 16 vCPUs (Intel Xeon).", "relaxations with a learned potential, and not DFT (72 atoms): 8 s on one shared H100.", "checks of the proposed structures with the learned potential PET-MAD and D3(BJ) (74 atoms): 20 s on 8 vCPUs (AMD EPYC).", "rev-vdW-DF2 single point of a molecule in the DFT code, with a search for lower electronic states, 2 runs (2 atoms): 9 to 13 s each on 8 vCPUs (AMD EPYC).", "RPBE single point of a molecule in the DFT code, with a search for lower electronic states, 2 runs (2 atoms): 6 s each on 8 vCPUs (AMD EPYC).", "HSE06-D3(BJ) single point of a molecule in the DFT code, with a search for lower electronic states, 2 runs (2 atoms): 12 to 13 s each on 8 vCPUs (AMD EPYC).", "ωB97M-V single point of a molecule in the DFT code, with a search for lower electronic states, 2 runs (2 atoms): 26 to 30 s each on 8 vCPUs (AMD EPYC).", "rev-vdW-DF2 single point, with a search for lower electronic states (72 atoms): 31 s on 16 vCPUs (AMD EPYC).", "RPBE single point, with a search for lower electronic states (72 atoms): 23 s on 16 vCPUs (AMD EPYC).", "HSE06-D3(BJ) single point, with a search for lower electronic states (72 atoms): 13 s on one H200.", "ωB97M-V single point, with a search for lower electronic states (72 atoms): 43 s on one H200.", "rev-vdW-DF2 single points on 4 structures in the DFT code, with a search for lower electronic states (74 atoms): 144 s on 16 vCPUs (AMD EPYC).", "RPBE single points on 4 structures in the DFT code, with a search for lower electronic states (74 atoms): 136 s on 16 vCPUs (AMD EPYC).", "HSE06-D3(BJ) single points on 4 structures in the DFT code, with a search for lower electronic states (74 atoms): 60 s on one H200.", "ωB97M-V single points on 4 structures in the DFT code, with a search for lower electronic states (74 atoms): 176 s on one H200.", "r²SCAN+rVV10 force constants by finite differences in the DFT code, 5 runs (72 to 74 atoms): 147 to 258 s each on 16 vCPUs (AMD EPYC).", "r²SCAN+rVV10 force constants by finite differences in the DFT code, 2 runs (2 atoms): 25 to 28 s each on 8 vCPUs (AMD EPYC).", "single points of a molecule or a capped cluster in HSE06-D3(BJ), ωB97M-V, r²SCAN+rVV10, in a triple-zeta basis, in the DFT code, 7 runs (2 to 16 atoms): 3 to 8 s each on 8 vCPUs (AMD EPYC).", "CCSD(T) of a molecule or a capped cluster in a triple-zeta basis, with MP2 in a quadruple-zeta one, in the DFT code, 7 runs (2 to 16 atoms): 3 to 62 s each on 8 vCPUs (AMD EPYC)."]}